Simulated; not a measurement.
{"formula": "Sc6Ru5Rh", "space_group": "Immm", "property": "orbital make-up of the electronic states", "method": {"name": "r²SCAN, with Löwdin's projections of the states", "program": "our DFT code", "known_error": "In our tests on 61 crystals, our DFT code and VASP agreed within 0.05 eV on a centre and 1 point on a share nine times in ten, but another choice of orbitals often changes a share by 10 to 60% of itself, and typically moves a centre by 0.1 eV, or by 0.3 for an early metal's d and 0.7 for a metal's p."}, "notes": ["Our DFT code projects the states on free atoms' orbitals, made orthogonal by Löwdin's method, and our own script averages over energy, so counts and shares are approximate.", "A shell's centre is the mean energy of the middle 80% of its filled states, over all its element's atoms, and its marks are the means around their 10% and 90% points. Its count includes its share of the bonds, so a formally empty shell has one too.", "Energies are from the Fermi level, and states are counted down to −12 eV, or −17 for Sc 3d. A shell may have gaps between its marks, so its centre is a mean and needn't be a level. Weight in a distant band can pull a mark far out, and the centre too.", "Densities of states are of both spins, and are converged to about 5%, except beside narrow peaks and in dips. Those at the Fermi level are averaged over about 0.1 eV, so beside a steep edge they take in its tail.", "The rest of the states lies in shells that aren't named, such as most elements' outer s, or in no orbital, as between the atoms. Most metals' empty p shells aren't projected on, so their neighbours' counts and shares take in part of that weight.", "The d shell of Sc is wide enough to take in part of the neighbours' states, so its weight in the filled states and at the Fermi level can be too high."], "values": {"filled_shells": {"Sc 3d": {"electrons_per_atom": 1.8, "centre_eV": -1.88, "lower_mark_eV": -3.3, "upper_mark_eV": -0.5}, "Ru 4d": {"electrons_per_atom": 7.6, "centre_eV": -1.66, "lower_mark_eV": -3.1, "upper_mark_eV": -0.5}, "Rh 4d": {"electrons_per_atom": 8.4, "centre_eV": -2.42, "lower_mark_eV": -3.4, "upper_mark_eV": -1.0}}, "states_at_the_fermi_level_per_eV_per_atom": 0.58, "mean_states_per_eV_per_atom_in_ranges_from_the_fermi_level": {"−1.5 to 0 eV": 1.43, "−0.3 to 0 eV": 0.84, "0 to 0.3 eV": 0.52, "0 to 1.5 eV": 0.31}, "shares_at_the_fermi_level_percent": {"Ru 4d": 37, "Sc 3d": 34, "Rh 4d": 4, "the rest": 24}, "states_at_the_fermi_level_per_eV_per_atom_of_its_element": {"Sc 3d": 0.4, "Ru 4d": 0.52, "Rh 4d": 0.26}}, "structure": {"cell": {"a": 4.519, "b": 6.388, "c": 13.554}, "sites": [["Sc", "4g", 0, 0.2465, 0], ["Sc", "8l", 0, 0.2517, 0.3321], ["Ru", "2b", 0, 0.5, 0.5], ["Ru", "4i", 0, 0, 0.1667], ["Ru", "4j", 0.5, 0, 0.3344], ["Rh", "2c", 0.5, 0.5, 0]], "relaxed_in": "r²SCAN", "starting_structure": "a calculated one from the Alexandria database"}, "ground_state": {"method": "r²SCAN", "program": "our DFT code", "energy_above_hull_meV_per_atom": 0, "magnetic_order": "none"}, "notes_on_the_results": {"notes": ["Within 1.5 eV of the Fermi level the density of states, per eV and atom and averaged over about 0.1 eV, is highest (1.78) at −1.05 eV. Within 1.5 eV of the Fermi level it is lowest (0.14) at +1.05 eV."]}, "run_times": {"this_property": ["Our DFT code, r²SCAN single point with density of states (12 atoms, 8×8×8 k-mesh, 15×15×15 k-mesh for the density of states): 60 s on 16 vCPUs (AMD EPYC)."]}}